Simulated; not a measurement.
{"material": "CsC8", "space_group": "P6/mmm (191)", "method": "Plane-wave PAW DFT in our DFT code, on a perfect, fully ordered crystal, which may really be disordered, or stable only at another pressure or temperature. The main method, r²SCAN, relaxed it at 0 K within its space group, and searched its primitive cell for a lower electronic or magnetic state. Its Fermi surface is in r²SCAN, PBEsol, LAK (the meta-GGA of Lebeda, Aschebrock and Kümmel), HSE06 and r²SCAN with spin–orbit coupling, all from that structure and any moments, with no further search. Spin–orbit coupling is left out unless it's named. The interpolated bands were cut into sheets at a row of energies, for a thermal mean at 295 K, and Chambers's formula was summed over the electrons' semiclassical orbits on them, without magnetic breakdown. Except in any section on phonons, the scattering isn't calculated. Every state is assumed to have either the same mean free path λ or the same relaxation time, whose size then cancels from the weak-field Hall coefficient. The Hall tensors for assumed scattering in r²SCAN, PBEsol, LAK, HSE06 and r²SCAN with spin–orbit coupling, at 295 and 0 K, and any bands' parts of them, come instead from further runs, in which our own code summed the weak-field limit of Chambers's formula over the sheets' triangles, with no orbits. Those sheets were cut at the usual accuracy.", "definitions": "The Hall tensor R is that of E = (R B) × J, and is negative for electrons. Its mean is a third of its trace. The Hall density is 1/|eR|, from that mean, and counts the carriers only for a single round pocket. ρλ is the resistivity times an equal path, and its mean is that of the mean conductivity. The Hall mobility is the size of the mean R over the mean resistivity, so in an anisotropic metal it mixes directions. It's left out where the anisotropy is extreme, or puts it above the mobility for every choice of axes. The ballistic conductance is per area of the named plane. x lies along a, y in the plane of a and b, and z at right angles to both.", "tests": "Our tests, as shares of a Hall tensor's largest component (or of 0.5e-10 m³/C, if that is more), for assumed scattering: in the main method, finer meshes and sheets moved about 4,000 metals' tensors at 0 K by a median 0.3%, about one in 100 by over 10%, and the worst by 56%. Our own sum over the triangles stands in for the orbits where the usual sheets failed, where ρλ differs over tenfold between directions, or where the tensors at 0 and 295 K lie very far apart. In PBEsol, VASP with BoltzTraP2 repeated 131 cells of up to 8 atoms within a median 2.5% for equal paths and 5% for equal times, though a tenth were over about 20% off, and the worst 73%. The finer settings moved the mean transverse magnetoresistance at 100 T nm by a median 0.3% of itself and up to 20%, where it's over 0.001%. HSE06's k-mesh is twice as coarse as the others', and neither it nor the phonons' meshes were tested.", "lab_check": "Our Hall coefficients missed their lab check, which was fixed beforehand for equal paths. In 15 nonmagnetic compounds at room temperature, two of them silicides and none an aluminide, the main method's differed from the measured ones by a median 59%, with one sign wrong, and 5 of 14 elements' signs were wrong too. For equal times the compounds' differed by 57%, with no sign wrong. With the phonons' own scattering they differed by 39%, with no sign wrong, in the 14 that gave a value. Most of the measurements are of films or were read off figures, and three doubtful ones were left out. Other studies of three of our worst misses, which we looked for only afterwards, differ from those used by up to tenfold and lie nearer to ours, so these figures may overstate our errors up to twofold.", "doubts": ["Some of these results are doubtful; see the notes after them."], "with_the_phonons'_scattering": "Its phonons weren't calculated, so its stability is unchecked too.", "Hall_coefficient_at_295_K_for_assumed_scattering_1e-10_m3_C": {"r²SCAN": {"equal_mean_free_paths": {"field along a": -8.15, "field along c": 1.13, "mean": -5.05}, "equal_relaxation_times": {"field along a": -5.01, "field along c": 2.54, "mean": -2.49}}, "PBEsol": {"equal_mean_free_paths": {"field along a": -8.49, "field along c": 1.11, "mean": -5.29}, "equal_relaxation_times": {"field along a": -5.55, "field along c": 2.55, "mean": -2.85}}, "LAK": {"equal_mean_free_paths": {"field along a": -7.79, "field along c": 1.41, "mean": -4.73}, "equal_relaxation_times": {"field along a": -4.87, "field along c": 2.35, "mean": -2.46}}, "HSE06": {"equal_mean_free_paths": {"field along a": -5.53, "field along c": 1.8, "mean": -3.09}, "equal_relaxation_times": {"field along a": -4.31, "field along c": 2.42, "mean": -2.07}}, "r²SCAN with spin–orbit coupling": {"equal_mean_free_paths": {"field along a": -8.15, "field along c": 1.14, "mean": -5.05}, "equal_relaxation_times": {"field along a": -5.01, "field along c": 2.54, "mean": -2.49}}}, "its_mean_for_equal_paths": {"sign": "All 5 methods with a value have it negative, though they share that assumption.", "range_across_methods_1e-10_m3_C": 2.2, "as_percent_of_their_mean_size": 47.0}, "from_that_mean": {"r²SCAN": {"sign": "as of electrons", "Hall_density_1e22_per_cm3": 1.23, "Hall_density_per_atom": 0.176, "Hall_mobility_for_each_nm_of_path_cm2_V_s": 2.29}, "PBEsol": {"sign": "as of electrons", "Hall_density_1e22_per_cm3": 1.18, "Hall_density_per_atom": 0.168, "Hall_mobility_for_each_nm_of_path_cm2_V_s": 2.4}, "LAK": {"sign": "as of electrons", "Hall_density_1e22_per_cm3": 1.32, "Hall_density_per_atom": 0.188, "Hall_mobility_for_each_nm_of_path_cm2_V_s": 2.09}, "HSE06": {"sign": "as of electrons", "Hall_density_1e22_per_cm3": 2.02, "Hall_density_per_atom": 0.288, "Hall_mobility_for_each_nm_of_path_cm2_V_s": 1.35}, "r²SCAN with spin–orbit coupling": {"sign": "as of electrons", "Hall_density_1e22_per_cm3": 1.23, "Hall_density_per_atom": 0.176, "Hall_mobility_for_each_nm_of_path_cm2_V_s": 2.29}}, "by_band_in_r²SCAN_for_equal_paths": {"about": "The bands near the Fermi level, upwards in energy, but for those with next to no part. Two that a screw axis sticks together on a face of the zone count as one.", "bands": [{"percent_of_the_conductivity": 96.6, "part_of_the_mean_Hall_coefficient_1e-10_m3_C": -2.47}, {"percent_of_the_conductivity": 2.2, "part_of_the_mean_Hall_coefficient_1e-10_m3_C": -1.69}, {"percent_of_the_conductivity": 1.2, "part_of_the_mean_Hall_coefficient_1e-10_m3_C": -0.903}]}, "magnetoresistance": {"about": "The rise of the resistivity in a field, in % and to no finer than 0.001, for equal paths. It depends only on the field times the path. A mean is over fields and currents along x, y and z. These values have no lab check.", "transverse_mean": {"r²SCAN": {"100 T nm": 0.65, "1000 T nm": 28.0}, "PBEsol": {"100 T nm": 0.7, "1000 T nm": 30.0}, "LAK": {"100 T nm": 0.65, "1000 T nm": 29.0}, "HSE06": {"100 T nm": 0.56, "1000 T nm": 26.0}, "r²SCAN with spin–orbit coupling": {"100 T nm": 0.65, "1000 T nm": 28.0}}, "longitudinal_mean": {"r²SCAN": {"100 T nm": 0.5, "1000 T nm": 14.0}, "PBEsol": {"100 T nm": 0.61, "1000 T nm": 16.0}, "LAK": {"100 T nm": 0.64, "1000 T nm": 17.0}, "HSE06": {"100 T nm": 0.49, "1000 T nm": 15.0}, "r²SCAN with spin–orbit coupling": {"100 T nm": 0.5, "1000 T nm": 14.0}}, "in_r²SCAN_at_100_T_nm": {"field along x": {"current along x": 0.15, "current along y": 0.19, "current along z": 1.1}, "field along y": {"current along x": 0.19, "current along y": 0.14, "current along z": 1.1}, "field along z": {"current along x": 0.68, "current along y": 0.68, "current along z": 1.2}}}, "Fermi_surface": {"r²SCAN": {"rho_lambda_1e-16_ohm_m2": {"along a": 15.4, "along c": 177.0, "mean": 22.1}, "mean_speed_1e5_m_s": 6.86, "ballistic_conductance_1e15_S_m2": {"(0001)": 0.0827, "(10-10)": 0.412, "(11-20)": 0.428, "(10-11)": 0.342}}, "PBEsol": {"rho_lambda_1e-16_ohm_m2": {"along a": 15.3, "along c": 195.0, "mean": 22.1}, "mean_speed_1e5_m_s": 6.47, "ballistic_conductance_1e15_S_m2": {"(0001)": 0.0792, "(10-10)": 0.414, "(11-20)": 0.429, "(10-11)": 0.343}}, "LAK": {"rho_lambda_1e-16_ohm_m2": {"along a": 15.7, "along c": 216.0, "mean": 22.7}, "mean_speed_1e5_m_s": 6.9, "ballistic_conductance_1e15_S_m2": {"(0001)": 0.073, "(10-10)": 0.403, "(11-20)": 0.419, "(10-11)": 0.334}}, "HSE06": {"rho_lambda_1e-16_ohm_m2": {"along a": 15.9, "along c": 188.0, "mean": 22.9}, "mean_speed_1e5_m_s": 7.74, "ballistic_conductance_1e15_S_m2": {"(0001)": 0.0782, "(10-10)": 0.397, "(11-20)": 0.414, "(10-11)": 0.329}}, "r²SCAN with spin–orbit coupling": {"rho_lambda_1e-16_ohm_m2": {"along a": 15.4, "along c": 177.0, "mean": 22.1}, "mean_speed_1e5_m_s": 6.86, "ballistic_conductance_1e15_S_m2": {"(0001)": 0.0827, "(10-10)": 0.412, "(11-20)": 0.428, "(10-11)": 0.342}}}, "at_0_K": {"Hall_coefficient_1e-10_m3_C": {"r²SCAN": {"equal_mean_free_paths": {"field along a": -8.44, "field along c": 1.06, "mean": -5.27}, "equal_relaxation_times": {"field along a": -5.03, "field along c": 2.58, "mean": -2.5}}}, "largest_change_of_a_component_with_finer_meshes_and_sheets_in_r²SCAN": {"equal_mean_free_paths": {"1e-10_m3_C": 0.013, "percent_of_the_largest_component": 0.1}, "equal_relaxation_times": {"1e-10_m3_C": 0.015, "percent_of_the_largest_component": 0.3}}}, "copper_calculated_likewise": {"Hall_coefficient_at_295_K_1e-10_m3_C": {"with_the_phonons'_scattering": {"r²SCAN": -0.399, "PBEsol": -0.389, "RPBE": -0.477}, "equal_mean_free_paths": {"r²SCAN": -0.357, "PBEsol": -0.358, "LAK": -0.35, "HSE06": -0.375}, "equal_relaxation_times": {"r²SCAN": -0.452, "PBEsol": -0.453, "LAK": -0.444, "HSE06": -0.472}}, "transverse_magnetoresistance_at_100_T_nm_percent": {"r²SCAN": 0.027, "PBEsol": 0.027, "LAK": 0.027, "HSE06": 0.028}}, "structure_in_r²SCAN": {"conventional_cell": {"lengths_A": [4.9496, 4.9496, 6.044], "angles_deg": [90.0, 90.0, 120.0]}, "primitive_vectors_A": [[4.9496, 0.0, 0.0], [-2.4748, 4.2865, 0.0], [0.0, 0.0, 6.044]], "fractional_sites": [["Cs", 0.0, 0.0, 0.0], ["C", 0.3333, 0.6667, 0.5], ["C", 0.6667, 0.3333, 0.5], ["C", 0.1665, 0.333, 0.5], ["C", 0.667, 0.8335, 0.5], ["C", 0.1665, 0.8335, 0.5], ["C", 0.8335, 0.667, 0.5], ["C", 0.333, 0.1665, 0.5], ["C", 0.8335, 0.1665, 0.5]]}, "notes_on_the_results": {"doubts": ["In r²SCAN its ρλ differs 11-fold between directions, so a polycrystal's Hall coefficient can lie far from this mean."]}, "run_times": ["r²SCAN relaxation of the crystal, with a search for lower electronic states, in our DFT code (9 atoms): 50 s on 32 vCPUs (AMD EPYC 9755).", "r²SCAN Fermi sheets at 295 K, with their orbits in a magnetic field, in our DFT code (9 atoms): 42 s on 16 vCPUs (Intel Xeon).", "r²SCAN Fermi sheets at 0 K, with their orbits in a magnetic field, in our DFT code, 2 runs (9 atoms): 10 to 41 s each on 16 vCPUs (AMD EPYC, Intel Xeon).", "PBEsol Fermi sheets at 295 K, with their orbits in a magnetic field, in our DFT code (9 atoms): 55 s on 16 vCPUs (Intel Xeon).", "LAK Fermi sheets at 295 K, with their orbits in a magnetic field, in our DFT code (9 atoms): 71 s on 16 vCPUs (Intel Xeon).", "HSE06 Fermi sheets at 295 K, with their orbits in a magnetic field, in our DFT code (9 atoms): 72 s on 16 vCPUs (Intel Xeon).", "r²SCAN with spin–orbit coupling Fermi sheets at 295 K, with their orbits in a magnetic field, in our DFT code (9 atoms): 46 s on 16 vCPUs (AMD EPYC).", "r²SCAN Fermi sheets at 295 K, for the sum over their triangles, in our DFT code (9 atoms): 53 s on 16 vCPUs (Intel Xeon).", "PBEsol Fermi sheets at 295 K, for the sum over their triangles, in our DFT code (9 atoms): 31 s on 16 vCPUs (Intel Xeon).", "LAK Fermi sheets at 295 K, for the sum over their triangles, in our DFT code (9 atoms): 45 s on 16 vCPUs (Intel Xeon).", "HSE06 Fermi sheets at 295 K, for the sum over their triangles, in our DFT code (9 atoms): 231 s on 16 vCPUs (Intel Xeon).", "r²SCAN with spin–orbit coupling Fermi sheets at 295 K, for the sum over their triangles, in our DFT code (9 atoms): 124 s on 16 vCPUs (AMD EPYC).", "r²SCAN Fermi sheets at 0 K, for the sum over their triangles, in our DFT code (9 atoms): 14 s on 16 vCPUs (AMD EPYC)."]}